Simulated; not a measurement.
{"formula": "Cu3NiO6", "space_group": "Cmmm", "property": "magnetic ordering temperature, exchange couplings and magnons", "method": {"name": "r²SCAN linear response, with a classical Monte Carlo", "program": "The DFT code and UppASD 6.0.2"}, "notes": ["These values belong to the calculated collinear order, which may well not be the real one, and another order would have others.", "The spins are turned slightly, with all the electrons free to relax, and the energy is mapped on E = −Σ J e·e over pairs of unit vectors, so a positive J favours parallel spins.", "The response leaves out the U with which the crystal was relaxed.", "The model leaves out anisotropy, which can hold a collinear order against a small gain.", "The Curie–Weiss temperature is much rougher than an ordering temperature, and can have the wrong sign where couplings compete.", "A coupling's neighbours are the number of such pairs that an atom of its first site has, on average.", "An element's sites are numbered as they come in the structure.", "The remaining notes are on the crystal's structure and ground state.", "r²SCAN+U can choose the wrong magnetic order, or give one to a crystal that really has none."], "caution": "Some of these results are doubtful; see the notes after them.", "structure": {"cell": {"a": 7.055, "b": 9.473, "c": 2.922}, "sites": [["Cu", "2a", 0, 0, 0], ["Cu", "4f", 0.25, 0.25, 0.5], ["Ni", "2b", 0.5, 0, 0], ["O", "4j", 0, 0.3648, 0.5], ["O", "8p", 0.1876, 0.1286, 0]], "relaxed_in": "r²SCAN+U (U = 2.4 eV on Ni)", "starting_structure": "a calculated one from the Alexandria database"}, "values": {"curie_temperature_K": null, "mean_field_temperature_K": 138, "curie_weiss_temperature_K": 40, "model_keeps_the_order": false, "magnon_bandwidth_meV": null, "mean_spins_with_what_they_induce_μB": {"Cu2": 1.67, "Ni": 1.17}, "chief_couplings": [{"pair": "Cu2–Cu2", "distance_Å": 2.92, "neighbours": 2, "spins": "parallel", "J_meV": 1.7}, {"pair": "Cu2–Cu2", "distance_Å": 3.53, "neighbours": 2, "spins": "parallel", "J_meV": 9.1}, {"pair": "Cu2–Cu2", "distance_Å": 4.74, "neighbours": 2, "spins": "parallel", "J_meV": 3.5}, {"pair": "Cu2–Cu2", "distance_Å": 5.84, "neighbours": 2, "spins": "parallel", "J_meV": 3.4}, {"pair": "Cu2–Cu2", "distance_Å": 5.91, "neighbours": 2, "spins": "parallel", "J_meV": -3.2}, {"pair": "Cu2–Cu2", "distance_Å": 5.91, "neighbours": 2, "spins": "parallel", "J_meV": 0.6}, {"pair": "Cu2–Cu2", "distance_Å": 6.59, "neighbours": 4, "spins": "parallel", "J_meV": 2.4}, {"pair": "Cu2–Cu2", "distance_Å": 6.59, "neighbours": 4, "spins": "parallel", "J_meV": -0.2}, {"pair": "Ni–Ni", "distance_Å": 2.92, "neighbours": 2, "spins": "parallel", "J_meV": 1.7}, {"pair": "Cu2–Ni", "distance_Å": 3.29, "neighbours": 4, "spins": "opposed", "J_meV": -2.5}]}, "ground_state": {"method": "r²SCAN+U", "program": "dft", "energy_above_hull_meV_per_atom": 88, "magnetic_order": "ferrimagnetic"}, "notes_on_the_results": {"notes": ["An oxide or a halide without a gap is often a false metal, whose couplings can be far from the real crystal's.", "In this calculation it is a metal. The moments on O1 (0.35 μB) and O2 (0.22 μB) count as induced, and not as spins. Induced moments are by Hirshfeld's partitioning.", "All of one atom's couplings add up to: Cu2 +34.5, Ni +22.6 meV. In such a sum each counts as positive where it favours this order. The model fades them out between 12 and 24 Å, and each sum is of the faded ones, though the chief couplings are given whole. In the model, parallel spins lie 13 meV per spin above this order, with the structure held.", "Cooled in UppASD, the model ends in a spiral or canted state, 0.04 meV per spin below this order. That gain is 0.3% of the cooled state's energy. In that state the Cu2–Cu2 pairs at 5.91 Å that are parallel in this order have a mean cosine of +0.59, and the Cu2–Cu2 pairs at 8.31 Å that are parallel in this order have a mean cosine of +0.59.", "In a classical Monte Carlo (UppASD) the cooled state orders at 72 K, against 138 K in mean field. Since that state isn't the collinear order that was calculated, only the mean-field figure, which is nearly the same for both, is given as a value. Pairs with the small moments of Ni carry 25% of the couplings. Such moments change their size as they turn, which the model leaves out, so the temperatures are rough. In a ferrimagnet the Curie–Weiss temperature describes only the susceptibility far above the transition, and says little about the transition itself.", "The response is on a k-mesh of 1,377 points, with a smearing of 0.1 eV.", "A metal's distant couplings converge slowly. In our test on 142 metals of up to 16 atoms, by the force theorem, a k-mesh 1.5 times as fine, with the couplings faded out by 36 Å, changed the mean-field temperature by a median 1%. It changed those stiffnesses and magnon speeds that we would give as values by a median 3%, and one in ten by over 14%, and it reversed the order's stability against small turns in 9 of the metals.", "The remaining notes are on the crystal's structure and ground state.", "The crystal comes out as a metal with its U, which suits insulators: a U favours moments, and an order of charges or orbitals that would open a gap can be missed."]}, "run_times": {"this_property": ["r²SCAN single point (10 atoms, 150 k-points, spin-polarised, light settings): 38 s on 4 vCPUs (AMD EPYC).", "r²SCAN single point with exchange couplings (10 atoms, 1,377 k-points, spin-polarised): 33 min on 8 vCPUs (Intel Xeon).", "UppASD, classical Heisenberg Monte Carlo temperature scan with the model's ground state (3 spins and 2,683 couplings per cell, supercells of some thousands of spins): 6.2 min on 4 vCPUs (AMD EPYC).", "Together these used 4.8 vCPU-hours."]}}